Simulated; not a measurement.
{"series": "Core levels after a step on hydroxylated monoclinic HfO₂(-111), with 2.3 terminal OH and 2.3 bridging OH per nm²: first a precursor of Al binds at O–H and loses Me as CH₄; and in this step H₂O replaces the grafted group's Me with OH, releasing CH₄", "what_changes": "the rest of the precursor", "about": "These values are gathered from the members' own records, and the series may have further members that aren't given here. A pair of members is compared in the methods that have both. The methods disagree on it if two put it in opposite orders, each by more than any stated margin, and it's otherwise too close to tell if one is within that margin. Signs are counted likewise. A percentage is null where the mean size is within the margin. Agreement between methods doesn't show that they're right.", "quantities": [{"quantity": "Al 2p3/2 binding energy from the clean face's vacuum level, in eV", "methods_and_checks": ["Plane-wave PAW DFT in VASP 6.6.1, as the difference of total energies with and without a core hole, corrected on a surface for the hole's periodic images. Each functional takes the same structure, which r²SCAN+rVV10 in our DFT code relaxed, mostly from a learned potential's proposal. Each element's binding energies are tied to one measured line, so the functionals' agreement on their size shows little, and it's their changes between members that test them. The runs have a frozen core, and on our test molecules r²SCAN's 2p shifts of Al, Si, P and S were on average 6 to 7% larger than all-electron PySCF's, by up to 0.6 eV, and some metals' were off by as large a share or more. A small shift whose initial- and final-state parts nearly cancel can be off by a larger one. A member with unlike atoms of an element gives the sort that its note names. Unless the quantity names an element, that atom can be of another element from one member to the next, as the one that binds comes first. Outside metals each face has its own zero, its vacuum level, so a change of binding energy between faces includes that of their potentials, and spectra wouldn't show it as it stands. Members can differ in their site and coverage, and their own records have the known errors."], "members": [{"member": "AlMe₂(OiPr) monomer", "note": "2p3/2 of Al in C3H8AlO2, bonded to 2 O, and to 2 O of the surface; its sort is unchecked against measurements", "r²SCAN": 78.97, "HSE06": 78.95, "PBEsol": 78.8}, {"member": "AlMe₂Cl monomer", "note": "2p3/2 of Al in AlClHO, bonded to O and Cl, and to 2 O of the surface; its sort is unchecked against measurements", "r²SCAN": 79.59, "HSE06": 79.57, "PBEsol": 79.37}], "agreement": {"margin": 0.1, "all methods": {"on_each_member's_sign": {"agree": 2, "disagree": 0}, "on_each_pair's_order": {"agree": 1, "disagree": 0}}, "HSE06 against r²SCAN": {"on_each_member's_sign": {"agree": 2, "disagree": 0}, "on_each_pair's_order": {"agree": 1, "disagree": 0}, "mean_difference": -0.02, "mean_absolute_difference_as_percent_of_the_mean_size": 0.0, "mean_absolute_difference_in_changes_between_members_as_percent_of_their_mean_size": 0.0}, "PBEsol against r²SCAN": {"on_each_member's_sign": {"agree": 2, "disagree": 0}, "on_each_pair's_order": {"agree": 1, "disagree": 0}, "mean_difference": -0.195, "mean_absolute_difference_as_percent_of_the_mean_size": 0.2, "mean_absolute_difference_in_changes_between_members_as_percent_of_their_mean_size": 8.1}}}, {"quantity": "O 1s binding energy from the clean face's vacuum level, in eV", "methods_and_checks": ["Plane-wave PAW DFT in VASP 6.6.1, as the difference of total energies with and without a core hole, corrected on a surface for the hole's periodic images. Each functional takes the same structure, which r²SCAN+rVV10 in our DFT code relaxed, mostly from a learned potential's proposal. Each element's binding energies are tied to one measured line, so the functionals' agreement on their size shows little, and it's their changes between members that test them. The runs have a frozen core, and on our test molecules r²SCAN's 2p shifts of Al, Si, P and S were on average 6 to 7% larger than all-electron PySCF's, by up to 0.6 eV, and some metals' were off by as large a share or more. A small shift whose initial- and final-state parts nearly cancel can be off by a larger one. A member with unlike atoms of an element gives the sort that its note names. Unless the quantity names an element, that atom can be of another element from one member to the next, as the one that binds comes first. Outside metals each face has its own zero, its vacuum level, so a change of binding energy between faces includes that of their potentials, and spectra wouldn't show it as it stands. Members can differ in their site and coverage, and their own records have the known errors."], "members": [{"member": "AlMe₂(OiPr) monomer", "note": "1s of O in C3H8AlO2, bonded to C and Al, and to Hf of the surface; its sort is unchecked against measurements", "r²SCAN": 536.76, "HSE06": 536.76, "PBEsol": 536.85}, {"member": "AlMe₂Cl monomer", "note": "1s of O in AlClHO, bonded to H and Al, and to Hf of the surface; its sort is unchecked against measurements", "r²SCAN": 537.61, "HSE06": 537.6, "PBEsol": 537.58}], "agreement": {"margin": 0.1, "all methods": {"on_each_member's_sign": {"agree": 2, "disagree": 0}, "on_each_pair's_order": {"agree": 1, "disagree": 0}}, "HSE06 against r²SCAN": {"on_each_member's_sign": {"agree": 2, "disagree": 0}, "on_each_pair's_order": {"agree": 1, "disagree": 0}, "mean_difference": -0.005, "mean_absolute_difference_as_percent_of_the_mean_size": 0.0, "mean_absolute_difference_in_changes_between_members_as_percent_of_their_mean_size": 1.2}, "PBEsol against r²SCAN": {"on_each_member's_sign": {"agree": 2, "disagree": 0}, "on_each_pair's_order": {"agree": 1, "disagree": 0}, "mean_difference": 0.03, "mean_absolute_difference_as_percent_of_the_mean_size": 0.0, "mean_absolute_difference_in_changes_between_members_as_percent_of_their_mean_size": 14.1}}}, {"quantity": "shift from the substrate's own line, of a surface atom that the species has changed, in eV", "methods_and_checks": ["Plane-wave PAW DFT in VASP 6.6.1, as the difference of total energies with and without a core hole, corrected on a surface for the hole's periodic images. Each functional takes the same structure, which r²SCAN+rVV10 in our DFT code relaxed, mostly from a learned potential's proposal. Each element's binding energies are tied to one measured line, so the functionals' agreement on their size shows little, and it's their changes between members that test them. The runs have a frozen core, and on our test molecules r²SCAN's 2p shifts of Al, Si, P and S were on average 6 to 7% larger than all-electron PySCF's, by up to 0.6 eV, and some metals' were off by as large a share or more. A small shift whose initial- and final-state parts nearly cancel can be off by a larger one. A member with unlike atoms of an element gives the sort that its note names. Unless the quantity names an element, that atom can be of another element from one member to the next, as the one that binds comes first. Outside metals each face has its own zero, its vacuum level, so a change of binding energy between faces includes that of their potentials, and spectra wouldn't show it as it stands. Members can differ in their site and coverage, and their own records have the known errors."], "members": [{"member": "AlMe₂(OiPr) monomer", "note": "1s of surface O bonded to 2 Hf, and to Al of the species; its sort is unchecked against measurements", "r²SCAN": 0.06, "HSE06": 0.06, "PBEsol": 0.04}, {"member": "AlMe₂Cl monomer", "note": "1s of surface O bonded to 2 Hf, and to Al of the species; its sort is unchecked against measurements", "r²SCAN": 0.1, "HSE06": 0.1, "PBEsol": 0.07}], "agreement": {"margin": 0.1, "all methods": {"on_each_member's_sign": {"agree": 0, "disagree": 0, "too_close_to_tell": 2}, "on_each_pair's_order": {"agree": 0, "disagree": 0, "too_close_to_tell": 1}}, "HSE06 against r²SCAN": {"on_each_member's_sign": {"agree": 0, "disagree": 0, "too_close_to_tell": 2}, "on_each_pair's_order": {"agree": 0, "disagree": 0, "too_close_to_tell": 1}, "mean_difference": 0.0, "mean_absolute_difference_as_percent_of_the_mean_size": null, "mean_absolute_difference_in_changes_between_members_as_percent_of_their_mean_size": null}, "PBEsol against r²SCAN": {"on_each_member's_sign": {"agree": 0, "disagree": 0, "too_close_to_tell": 2}, "on_each_pair's_order": {"agree": 0, "disagree": 0, "too_close_to_tell": 1}, "mean_difference": -0.025, "mean_absolute_difference_as_percent_of_the_mean_size": null, "mean_absolute_difference_in_changes_between_members_as_percent_of_their_mean_size": null}}}]}